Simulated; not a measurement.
{"formula": "Ba2NiZrS5", "space_group": "Cmc2_1", "property": "phonon spectrum", "method": {"name": "harmonic phonons by finite displacements in r²SCAN+rVV10", "program": "The DFT code for the forces and phonopy 4.13 for the interpolation, with our own scripts for the force constants and sums", "known_error": "In our tests of r²SCAN on magnetic insulators, mostly with a U, the highest optical frequency at Γ, without any longitudinal shift, was typically 1% from the measured one and at worst 35% (17 crystals), and the entropy, which lacks the spins' part, up to 22% too low (4)."}, "notes": ["The force constants are from frozen waves at 8 distinct wavevectors, on a superlattice that is at least 8 Å across.", "Its magnetic state has less symmetry than its space group, as has any distortion that comes with it, which can split modes, and where it makes two kinds of one named point, the softer is listed.", "The LO–TO splitting is from Born charges and ε∞ found by perturbation theory with PBEsol+U, on the crystal as relaxed in PBEsol+U, with a U of 6.2 eV on Ni, so the longitudinal modes and the highest frequency are less sure than the rest.", "The optical frequencies at Γ are without the shift of the longitudinal modes.", "On a superlattice under 10 Å across the displacements may be off by 5% or more, since it has few of the long waves on which they rest.", "The sums over the modes are given whether or not the crystal survives to each temperature, and leave out anharmonicity, thermal expansion and the spins' part.", "An instability between the calculated wavevectors could be missed, as could a weak one to a uniform strain.", "The Debye temperature is that of a Debye spectrum with the same mean frequency, and can lie far from the usual one, which rests on the sound waves.", "The dispersion's lines are in the reciprocal axes of the conventional cell, and run from Γ up to the wave that doubles the primitive cell. A point with * is interpolated, which is least sure for the lowest branches, and can make a real mode imaginary. At ζ = 0 the longitudinal modes have their shift for that direction. On a superlattice under 10 Å across, a low mode with * can be off by half or more, as one was in our test of HfVGe. The moments make some equivalent directions unlike. Each line is only one of those, and its indices don't say which.", "Wavevectors q are in the reciprocal axes of the conventional cell. After ≡ comes the shortest equivalent one.", "The remaining notes are on the crystal's structure and ground state.", "r²SCAN's large moments can open a gap in a chalcogenide or pnictide of Fe, Co or Ni that is really a metal, as FeSe is, though a real gap may also be over twice as wide.", "r²SCAN+rVV10 can choose the wrong magnetic order, or give one to a crystal that really has none."], "structure": {"cell": {"a": 4.028, "b": 17.356, "c": 12.574}, "sites": [["Ba", "4a", 0, 0.1223, 0], ["Ba", "4a", 0, 0.1184, 0.364], ["Ni", "4a", 0, 0.4375, 0.1098], ["Zr", "4a", 0, 0.1964, 0.6922], ["S", "4a", 0, 0.0466, 0.6879], ["S", "4a", 0, 0.3019, 0.3254], ["S", "4a", 0, 0.3101, 0.053], ["S", "4a", 0, 0.3392, 0.6825], ["S", "4a", 0, 0.4972, 0.9505]], "relaxed_in": "r²SCAN+rVV10", "starting_structure": "a calculated one from the Alexandria database"}, "values": {"has_imaginary_modes": false, "highest_frequency_cm-1": 350, "optical_frequencies_at_gamma_cm-1": [39, 50, 50, 54, 60, 64, 68, 71, 78, 80, 83, 88, 90, 93, 96, 105, 110, 123, 124, 138, 140, 140, 144, 186, 188, 197, 198, 209, 209, 211, 214, 217, 218, 221, 225, 231, 241, 259, 264, 270, 273, 277, 292, 296, 298, 315, 319, 324, 327, 333, 333], "highest_longitudinal_frequency_at_gamma_cm-1": 350, "frequencies_at_zone_boundary_cm-1": {"q = (1, 0, 0) ≡ (0, 1, 0)": [21, 44, 44, 45, 48, 52, 53, 61, 66, 67, 71, 72, 77, 78, 82, 84, 92, 95, 108, 115, 121, 126, 137, 142, 142, 144, 189, 190, 197, 198, 207, 211, 212, 213, 216, 218, 222, 223, 234, 244, 251, 266, 271, 276, 289, 296, 306, 306, 317, 323, 333, 333, 334, 348], "q = (0, 0, 1/2)": [26, 26, 35, 35, 47, 47, 61, 61, 66, 66, 73, 73, 80, 80, 89, 89, 90, 90, 110, 110, 130, 130, 139, 139, 142, 142, 187, 187, 198, 198, 209, 209, 212, 212, 218, 218, 226, 226, 244, 244, 267, 267, 272, 272, 292, 292, 297, 297, 320, 320, 325, 325, 333, 333], "q = (1, 0, 1/2) ≡ (0, 1, 1/2)": [33, 33, 48, 48, 52, 52, 57, 57, 70, 70, 73, 73, 76, 76, 84, 84, 87, 87, 109, 109, 126, 126, 138, 138, 143, 143, 189, 189, 198, 198, 209, 209, 213, 213, 217, 217, 224, 224, 239, 239, 259, 259, 275, 275, 292, 292, 306, 306, 320, 320, 333, 333, 340, 340], "q = (1/2, 1/2, 1/2)": [56, 56, 64, 64, 75, 75, 82, 82, 88, 88, 91, 91, 93, 93, 110, 110, 114, 114, 119, 119, 137, 137, 170, 170, 178, 178, 186, 186, 192, 192, 217, 217, 221, 221, 224, 224, 242, 242, 245, 245, 259, 259, 262, 262, 284, 284, 286, 286, 309, 309, 314, 314, 333, 333], "q = (1/2, 1/2, 0)": [57, 59, 62, 68, 70, 73, 81, 83, 87, 88, 90, 92, 93, 98, 108, 111, 113, 116, 118, 125, 128, 138, 170, 172, 178, 178, 186, 187, 191, 193, 217, 217, 220, 221, 224, 225, 241, 243, 245, 246, 258, 259, 262, 263, 283, 285, 286, 286, 308, 310, 314, 314, 332, 334]}, "dispersion_cm-1": {"(ζ, 0, 0)": {"ζ = 0": [0, 0, 0, 39, 50, 50, 54, 64, 68, 71, 73, 77, 83, 87, 88, 90, 93, 96, 105, 110, 123, 124, 138, 140, 144, 186, 188, 193, 198, 198, 209, 209, 211, 217, 218, 221, 225, 231, 241, 259, 264, 269, 270, 273, 277, 292, 296, 298, 315, 319, 324, 327, 333, 350], "ζ = 1/2*": [58, 59, 62, 68, 70, 74, 80, 83, 87, 89, 90, 91, 93, 98, 108, 112, 114, 115, 117, 125, 128, 138, 170, 171, 178, 178, 186, 187, 192, 192, 217, 218, 220, 222, 224, 224, 241, 243, 245, 246, 257, 261, 262, 263, 283, 283, 286, 287, 308, 310, 313, 314, 332, 334], "ζ = 1": [21, 44, 44, 45, 48, 52, 53, 61, 66, 67, 71, 72, 77, 78, 82, 84, 92, 95, 108, 115, 121, 126, 137, 142, 142, 144, 189, 190, 197, 198, 207, 211, 212, 213, 216, 218, 222, 223, 234, 244, 251, 266, 271, 276, 289, 296, 306, 306, 317, 323, 333, 333, 334, 348]}, "(0, ζ, 0)": {"ζ = 0": [0, 0, 0, 39, 50, 50, 54, 60, 64, 70, 71, 77, 80, 83, 90, 93, 93, 96, 108, 110, 123, 124, 138, 140, 140, 144, 188, 188, 197, 198, 209, 209, 211, 214, 217, 218, 221, 225, 231, 247, 259, 269, 273, 277, 292, 293, 298, 307, 315, 324, 324, 333, 333, 346], "ζ = 1/2*": [16, 26, 34, 42, 48, 50, 56, 58, 62, 65, 74, 77, 78, 82, 87, 91, 93, 99, 101, 114, 123, 125, 135, 141, 144, 144, 188, 190, 197, 198, 208, 210, 211, 214, 217, 218, 221, 224, 233, 245, 255, 269, 271, 275, 290, 296, 303, 307, 316, 323, 329, 333, 333, 347], "ζ = 1": [21, 44, 44, 45, 48, 52, 53, 61, 66, 67, 71, 72, 77, 78, 82, 84, 92, 95, 108, 115, 121, 126, 137, 142, 142, 144, 189, 190, 197, 198, 207, 211, 212, 213, 216, 218, 222, 223, 234, 244, 251, 266, 271, 276, 289, 296, 306, 306, 317, 323, 333, 333, 334, 348]}, "(0, 0, ζ)": {"ζ = 0": [0, 0, 0, 44, 50, 50, 54, 60, 64, 68, 77, 80, 80, 83, 88, 90, 93, 96, 105, 110, 124, 129, 138, 140, 141, 144, 186, 189, 197, 198, 209, 209, 211, 214, 217, 218, 225, 226, 241, 247, 264, 270, 271, 273, 287, 293, 296, 298, 319, 320, 325, 327, 333, 333], "ζ = 1/4*": [13, 19, 25, 37, 46, 55, 60, 60, 62, 63, 78, 78, 80, 83, 85, 88, 92, 94, 106, 111, 127, 130, 139, 140, 141, 144, 186, 188, 198, 198, 209, 209, 211, 213, 217, 218, 225, 226, 242, 246, 265, 269, 270, 273, 289, 294, 294, 299, 319, 320, 325, 326, 333, 333], "ζ = 1/2": [26, 26, 35, 35, 47, 47, 61, 61, 66, 66, 73, 73, 80, 80, 89, 89, 90, 90, 110, 110, 130, 130, 139, 139, 142, 142, 187, 187, 198, 198, 209, 209, 212, 212, 218, 218, 226, 226, 244, 244, 267, 267, 272, 272, 292, 292, 297, 297, 320, 320, 325, 325, 333, 333]}}, "density_of_states": {"bin_width_cm-1": 20, "percent_of_modes": [0, 1, 6, 10, 10, 9, 7, 2, 4, 7, 8, 7, 6, 6, 6, 6, 4, 2]}, "mean_frequency_cm-1": 180, "mean_frequency_by_element_cm-1": {"Ba": 93, "Ni": 166, "Zr": 141, "S": 225}, "debye_temperature_of_the_mean_frequency_K": 345, "widest_gap_cm-1": 0, "zero_point_energy_meV_per_atom": 33.5, "vibrational_free_energy_meV_per_atom": {"50 K": 33, "100 K": 29, "200 K": 10, "298 K": -20, "600 K": -153, "1000 K": -389}, "vibrational_entropy_J_per_K_mol_atoms": {"50 K": 4.1, "100 K": 11.7, "200 K": 24.4, "298 K": 33.3, "600 K": 50.1, "1000 K": 62.7}, "isochoric_heat_capacity_J_per_K_mol_atoms": {"50 K": 7.3, "100 K": 14.9, "200 K": 21.3, "298 K": 23.1, "600 K": 24.5, "1000 K": 24.8}, "isochoric_specific_heat_at_298_K_J_per_g_K": 0.356, "mean_on_site_force_constant_N_per_m": {"Ba": 84, "Ni": 127, "Zr": 137, "S": 106}, "rms_displacement_along_one_axis_at_298_K_Å": {"Ba": 0.106, "Ni": 0.114, "Zr": 0.101, "S": 0.106}, "rms_displacement_along_one_axis_at_0_K_Å": {"Ba": 0.04, "Ni": 0.05, "Zr": 0.042, "S": 0.054}, "rms_displacement_by_axis_at_298_K_Å": {"Ba": {"a": 0.087, "b": 0.113, "c": 0.115}, "Ni": {"a": 0.099, "b": 0.11, "c": 0.132}, "Zr": {"a": 0.096, "b": 0.098, "c": 0.11}, "S": {"a": 0.094, "b": 0.104, "c": 0.118}}}, "ground_state": {"method": "r²SCAN+rVV10", "program": "dft", "energy_above_hull_meV_per_atom": 55, "magnetic_order": "antiferromagnetic"}, "notes_on_the_results": {"notes": ["The zone's boundary is listed only where a wave doubles the cell. The softest mode there has 66% of its kinetic energy on Ba, 17% on S and 16% on Zr, and moves the atoms mostly along c. Ba moves furthest.", "The spectrum has no gap wider than 6 cm⁻¹.", "The forces are those of its calculated antiferromagnetic order at 0 K."]}, "run_times": {"this_property": ["r²SCAN+rVV10 single point, 244 runs (spin-polarised): from 69 s (36 atoms, 64 k-points) to 12 min (72 atoms, 32 k-points) on 16 vCPUs, summing to 19 h.", "PBEsol+U single point, 2 runs (36 atoms, 12 k-points, spin-polarised): 2.0 to 2.2 min each on 4 vCPUs (Intel Xeon).", "PBEsol+U single point, 2 runs (36 atoms, spin-polarised): 49 s (64 k-points) and 1.8 min (48 k-points) on 16 vCPUs.", "PBEsol+U search for the lowest filling of the orbitals (36 atoms, 4 k-points, spin-polarised, light settings): 6.6 min on 4 vCPUs (Intel Xeon).", "PBEsol+U relaxation (36 atoms, 24 k-points, spin-polarised, 7 steps): 60 s on 16 vCPUs (AMD EPYC).", "PBEsol+U single point with band energies, 3 runs (36 atoms, 48 k-points, spin-polarised): from 46 s (bands at 19 k-points) to 2.5 min (bands at 31 k-points) on 16 vCPUs, summing to 5.0 min.", "PBEsol+U DFPT permittivity and Born charges with their ground state (36 atoms, 48 k-points, 120-point k-mesh for the density and further k-points of its own for the field's response, spin-polarised): 13 min on 32 vCPUs (Intel Xeon).", "phonopy, phonon spectrum and thermal properties from given force constants (18 atoms): 4 s on 4 vCPUs (AMD EPYC).", "phonopy, phonon density of states from given force constants (18 atoms): 2 s on 4 vCPUs (AMD EPYC).", "phonopy, phonon dispersion from given force constants (18 atoms): 2 s on 4 vCPUs (AMD EPYC).", "Together these used 321 vCPU-hours."]}}